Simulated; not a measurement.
{"formula": "GdAs", "space_group": "Fm-3m", "property": "relaxed structure and ground state", "method": {"name": "r²SCAN0", "program": "dft", "in_general": "The crystal is relaxed with density functional theory in a plane-wave PAW code, using r²SCAN0, a hybrid of r²SCAN with a quarter of exact exchange, with spin. DFT starts from a learned potential's guess (PET-MAD or PET-OMat) where that lies near the starting structure, and from the starting structure too where the guess goes far. A few collinear magnetic orders are tried wherever a moment survives, and the relaxation keeps the starting symmetry unless such an order lowers it. All this is at 0 K, for perfectly ordered crystals, without zero-point energy, spin–orbit coupling, a Hubbard U or long-range dispersion forces. Here r²SCAN relaxes each crystal first and searches its magnetic orders. r²SCAN0 then relaxes it again on a coarser k-mesh, and its energy is corrected to the usual mesh by the change that r²SCAN shows between the two. In HSE06, where we tested it, that leaves an error of about 2 meV per atom in an insulator, and up to 20 in a metal. Where both functionals give a crystal no moments and a gap of over 0.15 eV, and r²SCAN shows that the coarser mesh displaces its structure, that is corrected in the same way."}, "structure": {"cell": {"a": 5.897}, "sites": [["Gd", "4a", 0, 0, 0], ["As", "4b", 0.5, 0.5, 0.5]], "relaxed_in": "r²SCAN0", "starting_structure": "a measured one from the Crystallography Open Database", "before_relaxation": {"space_group": "Fm-3m", "cell": {"a": 5.854}, "sites": [["Gd", "4a", 0, 0, 0], ["As", "4b", 0.5, 0.5, 0.5]]}}, "values": {"volume_Å3_per_atom": 25.64, "density_g_per_cm3": 7.52, "formation_energy_eV_per_atom": -1.826, "band_gap_eV": 0.24, "least_direct_gap_eV": 1.4, "magnetic_order": "antiferromagnetic", "net_spin_moment_μB_per_formula_unit": 0.0, "largest_atomic_spin_moment_μB": 7.07}, "measured": ["Measured at an unlisted temperature: a = 5.854 Å (Wyckoff, Crystal Structures, volume 1, 1963; COD 9008637). The relaxed volume is 2.2% larger."], "notes_on_the_results": {"notes": ["Relaxed GdAs: space group Fm-3m, 2 atoms in the primitive cell, 25.64 Å³ per atom, 7.52 g/cm³", "Neighbours: Gd has 6 As at 2.95 Å [GdAs₆ octahedron]. As has 6 Gd at 2.95 Å.", "Formation energy: −1.826 eV per atom, from hcp Gd (space group P6_3/mmc, antiferromagnetic in the lowest state that our search found in r²SCAN0, unlike the real metal) and grey As (space group R-3m).", "Magnetism: antiferromagnetic, with no net moment. Spins are opposed in half of the Gd–Gd pairs at 4.17 Å and in all at 5.90 Å. The spins form alternating (111) layers, 3.4 Å apart. The moments within atomic spheres, whose radii are about 0.4 of each atom's shortest bond and so grow with it, are Gd ±7.07 μB. r²SCAN searched the magnetic orders from four collinear starts, and its best with opposed spins was then relaxed in r²SCAN0, as were parallel spins. In r²SCAN0 it lies 7.7 meV per Gd below them, give or take 40 on these k-meshes, which is too little to rank them. So that difference isn't given as the energy between orders. In r²SCAN itself, the best order with opposed spins lies 4.0 meV per Gd below parallel spins.", "r²SCAN had relaxed the crystal to 25.51 Å³ per atom.", "Band gap (r²SCAN0): 0.24 eV, indirect. The least direct gap is 1.40 eV. That is in the zone of the magnetic cell, which is twice as large as the crystal's primitive cell and folds its bands. On this structure r²SCAN has no gap."]}, "run_times": {"this_calculation": ["r²SCAN single point, 10 runs (spin-polarised): from 3 s (2 atoms, 6×6×6 k-mesh) to 11 s (8 atoms, 432 k-points, light settings) on 4 vCPUs (AMD EPYC), summing to 66 s.", "r²SCAN single point (4 atoms, 2,048 k-points, spin-polarised): 6 s on 16 vCPUs (AMD EPYC).", "r²SCAN relaxation, 2 runs (2 atoms, spin-polarised): 7 s (12×12×12 k-mesh, 4 steps) and 9 s (16×16×16 k-mesh, 2 steps) on 4 vCPUs (AMD EPYC).", "r²SCAN relaxation (4 atoms, 2,048 k-points, spin-polarised, 4 steps): 22 s on 16 vCPUs (AMD EPYC).", "r²SCAN0 single point, 2 runs (4 atoms, spin-polarised): 13 s (196 k-points) and 33 s (500 k-points) on 16 vCPUs (AMD EPYC).", "PBEsol+U single point, 6 runs (spin-polarised): from 3 s (4 atoms, 36 k-points) to 4 s (2 atoms, 4×4×4 k-mesh) on 4 vCPUs (AMD EPYC), summing to 22 s.", "PBEsol+U search for the lowest filling of the orbitals, 3 runs (spin-polarised, light settings): from 1 s (4 atoms, 36 k-points) to 3 s (2 atoms, 4×4×4 k-mesh) on 4 vCPUs (AMD EPYC), summing to 7 s.", "r²SCAN0 single point, 4 runs (spin-polarised): from 46 s (2 atoms, 10×10×10 k-mesh) to 3.8 min (4 atoms, 500 k-points) on 16 vCPUs (AMD EPYC), summing to 6.5 min.", "r²SCAN0 relaxation (4 atoms, 500 k-points, spin-polarised, 4 steps): 97 s on 16 vCPUs (AMD EPYC).", "r²SCAN0 relaxation (2 atoms, 10×10×10 k-mesh, spin-polarised, 4 steps): 4.8 min on 16 vCPUs (Intel Xeon).", "r²SCAN single point with band energies, 3 runs (4 atoms, 2,048 k-points, spin-polarised): from 10 s (bands at 213 k-points) to 28 s (bands at 663 k-points) on 16 vCPUs (AMD EPYC), summing to 53 s.", "r²SCAN0 single point with band energies (4 atoms, 196 k-points, bands at 1 k-point, spin-polarised): 33 s on 16 vCPUs (AMD EPYC).", "r²SCAN0 single point with band energies (4 atoms, 196 k-points, bands at 1 k-point, spin-polarised): 67 s on 16 vCPUs (AMD EPYC).", "Together these used 4.6 vCPU-hours."]}}